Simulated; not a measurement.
{"formula": "V6CrRh", "space_group": "Cmmm", "property": "orbital make-up of the electronic states", "method": {"name": "r²SCAN, with Löwdin's projections of the states", "program": "our DFT code", "known_error": "In our tests on 61 crystals, our DFT code and VASP agreed within 0.05 eV on a centre and 1 point on a share nine times in ten, but another choice of orbitals often changes a share by 10 to 60% of itself, and typically moves a centre by 0.1 eV, or by 0.3 for an early metal's d and 0.7 for a metal's p."}, "notes": ["Our DFT code projects the states on free atoms' orbitals, made orthogonal by Löwdin's method, and our own script averages over energy, so counts and shares are approximate.", "A shell's centre is the mean energy of the middle 80% of its filled states, over all its element's atoms, and its marks are the means around their 10% and 90% points. Its count includes its share of the bonds, so a formally empty shell has one too.", "Energies are from the Fermi level, and states are counted down to −12 eV, or −17 for V 3d and Cr 3d. A shell may have gaps between its marks, so its centre is a mean and needn't be a level. Weight in a distant band can pull a mark far out, and the centre too.", "Densities of states are of both spins, and are converged to about 5%, except beside narrow peaks and in dips. Those at the Fermi level are averaged over about 0.1 eV, so beside a steep edge they take in its tail.", "The rest of the states lies in shells that aren't named, such as most elements' outer s, or in no orbital, as between the atoms. Most metals' empty p shells aren't projected on, so their neighbours' counts and shares take in part of that weight.", "The remaining notes are on the crystal's structure and ground state.", "r²SCAN puts the magnetic metals Cr, Fe and Co too low in energy beside many of their compounds, so one that has been made can seem unstable, most of all where that element is among its competing phases."], "caution": "The crystal's structure or ground state is in some doubt; see the notes after the results.", "structure": {"cell": {"a": 5.921, "b": 8.476, "c": 4.133}, "sites": [["V", "4e", 0.25, 0.25, 0], ["V", "4h", 0.2381, 0, 0.5], ["V", "4j", 0, 0.2487, 0.5], ["Cr", "2a", 0, 0, 0], ["Rh", "2b", 0.5, 0, 0]], "relaxed_in": "r²SCAN", "starting_structure": "a calculated one from the Alexandria database"}, "values": {"filled_shells": {"V 3d": {"electrons_per_atom": 4.0, "centre_eV": -1.56, "lower_mark_eV": -3.7, "upper_mark_eV": -0.3}, "Cr 3d": {"electrons_per_atom": 5.3, "centre_eV": -1.58, "lower_mark_eV": -3.3, "upper_mark_eV": -0.5}, "Rh 4d": {"electrons_per_atom": 8.2, "centre_eV": -3.82, "lower_mark_eV": -4.6, "upper_mark_eV": -2.0}}, "states_at_the_fermi_level_per_eV_per_atom": 0.7, "mean_states_per_eV_per_atom_in_ranges_from_the_fermi_level": {"−1.5 to 0 eV": 1.49, "−0.3 to 0 eV": 1.12, "0 to 0.3 eV": 0.52, "0 to 1.5 eV": 0.87}, "shares_at_the_fermi_level_percent": {"V 3d": 71, "Cr 3d": 10, "Rh 4d": 4, "the rest": 16}, "states_at_the_fermi_level_per_eV_per_atom_of_its_element": {"V 3d": 0.66, "Cr 3d": 0.54, "Rh 4d": 0.21}}, "ground_state": {"method": "r²SCAN", "program": "our DFT code", "energy_above_hull_meV_per_atom": 23, "magnetic_order": "antiferromagnetic", "kind_of_order_is_decided_in_this_method": false}, "notes_on_the_results": {"notes": ["Within 1.5 eV of the Fermi level the density of states, per eV and atom and averaged over about 0.1 eV, is highest (1.76) at −1.40 eV. It stays above half of that from −1.78 to −0.08 eV, which reaches beyond those 1.5 eV. Within 1.5 eV of the Fermi level it is lowest (0.47) at +0.20 eV.", "The remaining notes are on the crystal's structure and ground state.", "The magnetic order is undecided, since the lowest states are too close to rank with confidence. Only some starts reach its moments, and DFT often gives such a metal moments that the real one lacks, so this one's may not be real.", "In its magnetic order, a distortion strains the crystal by up to 0.6%, which is averaged out in the structure that is given."]}, "run_times": {"this_property": ["Our DFT code, r²SCAN single point with density of states (16 atoms, 252 k-points, 1,456-point k-mesh for the density of states, spin-polarised): 3.1 min on 16 vCPUs (AMD EPYC)."]}}